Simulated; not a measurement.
{"formula": "NbCo2B2", "space_group": "P2_1/m", "property": "Bader charges", "method": {"name": "r²SCAN, with Bader's analysis of the density", "program": "our DFT code", "known_error": "In our tests on over 100 crystals, our DFT code's and VASP's mean charges of an element differed by 0.01 e in the median, and by about 0.3 e at most, in perchlorates, where our DFT code's match a calculation with all the electrons."}, "notes": ["Sites are numbered by element in the order of the structure's list, and are given only where an element's atoms differ by 0.05 e or more.", "A Bader charge is not an oxidation state: in a salt it's usually smaller, and in an alloy it also counts how the atoms share the space.", "Our own script averages the atoms' charges, and gives any maximum of the density on a bond between two like atoms of a non-metal or metalloid to those atoms.", "Electrons between the atoms, as in an electride, count as an atom's unless the density has a maximum there.", "The remaining notes are on the crystal's structure and ground state.", "r²SCAN puts the magnetic metals Cr, Fe and Co too low in energy beside many of their compounds, so one that has been made can seem unstable, most of all where that element is among its competing phases."], "caution": "The crystal's structure or ground state is in some doubt; see the notes after the results.", "values": {"mean_charges_e": {"Nb": 1.53, "Co": -0.27, "B": -0.49}, "charges_of_unlike_sites_e": {"B1": -0.62, "B2": -0.36}, "mean_basin_volumes_Å3": {"Nb": 11.8, "Co": 10.3, "B": 7.9}}, "structure": {"cell": {"a": 3.628, "b": 3.272, "c": 8.153, "beta": 95}, "sites": [["Nb", "2e", 0.2075, 0.25, 0.2536], ["Co", "2e", 0.3392, 0.25, 0.904], ["Co", "2e", 0.7502, 0.25, 0.4972], ["B", "2e", 0.2786, 0.25, 0.6498], ["B", "2e", 0.8563, 0.25, 0.9859]], "relaxed_in": "r²SCAN", "starting_structure": "a calculated one from the Alexandria database"}, "ground_state": {"method": "r²SCAN", "program": "our DFT code", "energy_above_hull_meV_per_atom": 69, "magnetic_order": "none"}, "notes_on_the_results": {"notes": ["The remaining notes are on the crystal's structure and ground state.", "Another structure of this formula, one from OQMD in space group I4/mmm, lies 53 meV per atom below the crystal."]}, "run_times": {"this_property": ["Our DFT code, r²SCAN single point with Bader charges (10 atoms, 936 k-points): 16 s on 16 vCPUs (Intel Xeon)."]}}